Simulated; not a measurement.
{"material": "Ga0.75Sc0.25N with B on 12.5% of the cation sites, stress-free", "series": ["Wurtzites with 6 B on cation sites, in a cell of 48 formula units, stress-free: the host changes", "Ga0.75Sc0.25N with n B on cation sites, in a cell of 48 formula units, stress-free: the number n changes", "Ga0.75Sc0.25N with 6 X on cation sites, in a cell of 48 formula units, stress-free: the element X changes"], "method": "Plane-wave PAW DFT in our DFT code, with static nuclei, in a neutral periodic cell of 48 formula units, Ga30Sc12B6N48. Structures were searched with the learned potential PET-MAD, which also proposed the steps, and relaxed on r²SCAN+rVV10's forces at the k-point (¼, ¼, ¼). Values in r²SCAN, PBEsol and LDA are each relaxed again in that functional, on its own lattice, and HSE06's are single points on the r²SCAN+rVV10 structures. Energies, gaps and charges are taken on four k-points that include Γ, after a search for lower electronic states, which also tries spin in the main method, and in the others if the gap is narrow. A gap is between the last filled and the first empty level there, a defect's included. The smooth cutoff is centred at 570 eV, or 510 eV in HSE06. The cell's size and c/a are free, and it keeps its hexagonal or cubic shape. The cations are in one fixed quasi-random arrangement. Coordinations are Hoppe's effective ones, with their weighted bond lengths. The layered structure is the wurtzite's own cell, relaxed with each column's mean buckling held at zero, so it needn't be a minimum. Rock salt and zinc blende have a quasi-random arrangement of their own. Two cells' levels are lined up by the mean electrostatic potential at their N atoms. There is no vibrational, surface or interface energy.", "known_errors": ["The checks against measurements give mean differences, for r²SCAN+rVV10 unless another method is named. Our marks were set beforehand. A value's is in brackets, and changes between compositions or stresses have to be within 50% of their size, with 80% going the right way.", "The lattice constant a, against AlScN and GaScN films: 0.8% off on 13 values (mark 1%); the changes are 31% off; 9 of 9 go the right way. This met our marks.", "The ratio c/a, against AlScN, AlBN, GaScN and ZnMgO films: 0.9% off on 20 values (mark 1.5%); the changes are 33% off; 12 of 12 go the right way. This met our marks.", "The HSE06 gap, against AlScN, AlBN, AlYN and ZnMgO films: 12% off on 13 values (mark 10%); the changes are 39% off; 7 of 8 go the right way. This missed our marks.", "The dopant's share past which rock salt is lower than wurtzite, against where it first appears in films: 33% off on 4 values (mark 25%). This missed our marks. It's 49% against 35 to 40% in AlScN, 37% against 58% in ZnMgO, and 19% against 30% in AlCrN.", "Other dopants weren't checked, nor the effects of vacancies or strain.", "VASP's r²SCAN+rVV10 differs by 1% on 7 energies (of 339 meV per formula unit on average).", "In undoped crystals, on 33 energies (of 350 meV per formula unit on average), the differences from the RPA are 3% for r²SCAN+rVV10, 5% for r²SCAN, 9% for PBEsol, 6% for LDA and 4% for HSE06.", "A doped cell's stress-free phases are searched twice, the second time harder. So a lower form may remain.", "Another quasi-random arrangement of the dopants changed 36 energies between phases by 5% on average, and 27 meV per formula unit at most."], "energy_over_the_wurtzite_phase_meV_per_formula_unit": {"layered hexagonal (held flat)": {"r²SCAN+rVV10": 252.3, "r²SCAN": 255.5, "PBEsol": 223.0, "LDA": 228.9, "HSE06": 258.4, "methods_agree_on_the_sign": "yes"}, "rock salt": {"r²SCAN+rVV10": 417.6, "r²SCAN": 451.8, "PBEsol": 402.9, "LDA": 407.3, "HSE06": 460.1, "methods_agree_on_the_sign": "yes"}, "zinc blende": {"r²SCAN+rVV10": 42.4, "r²SCAN": 41.8, "PBEsol": 33.9, "LDA": 32.8, "HSE06": 46.8, "methods_agree_on_the_sign": "yes"}}, "lowest_of_these": {"r²SCAN+rVV10": "wurtzite", "r²SCAN": "wurtzite", "PBEsol": "wurtzite", "LDA": "wurtzite", "HSE06": "wurtzite"}, "changes": {"from": "GaN with Sc on 25% of the cation sites, stress-free", "the layered hexagonal (held flat) phase's energy over the wurtzite phase's, in meV per formula unit": {"r²SCAN+rVV10": -15.9, "r²SCAN": -23.3, "PBEsol": -25.3, "LDA": -23.2, "HSE06": -17.7, "methods_agree_on_the_sign": "yes"}, "the rock salt phase's energy over the wurtzite phase's, in meV per formula unit": {"r²SCAN+rVV10": -54.8, "r²SCAN": -77.0, "PBEsol": -43.9, "LDA": -36.3, "HSE06": -76.7, "methods_agree_on_the_sign": "yes"}, "the zinc blende phase's energy over the wurtzite phase's, in meV per formula unit": {"r²SCAN+rVV10": -9.5, "r²SCAN": -9.8, "PBEsol": -12.9, "LDA": -14.3, "HSE06": -9.8, "methods_agree_on_the_sign": "yes"}, "the wurtzite phase's gap, in eV": {"r²SCAN+rVV10": -0.55, "r²SCAN": -0.56, "PBEsol": -0.53, "LDA": -0.57, "HSE06": -0.55, "methods_agree_on_the_sign": "yes"}, "the wurtzite phase's last filled and first empty levels, in eV": {"HSE06": [0.79, 0.24]}}, "phases": {"wurtzite": {"search": "PET-MAD relaxed 67 starts, of which 67 kept this phase, and r²SCAN+rVV10 refined 2.", "r²SCAN+rVV10": {"a_A": 3.233, "c_A": 5.014, "c_over_a": 1.551, "mean_u": 0.3844, "least_and_most_buckling_of_a_column_A": [0.36, 0.83], "volume_per_cation_site_A3": 22.69, "by_element": {"Ga": {"coordination": 3.9, "bond_A": 1.949, "bader_charge_e": 1.64}, "B": {"coordination": 3.2, "bond_A": 1.549, "bader_charge_e": 2.24}, "Sc": {"coordination": 4.0, "bond_A": 2.082, "bader_charge_e": 1.9}, "N": {"coordination": 3.0, "bond_A": 1.837, "bader_charge_e": -1.78}}}, "r²SCAN": {"a_A": 3.239, "c_A": 5.03}, "PBEsol": {"a_A": 3.232, "c_A": 5.018}, "LDA": {"a_A": 3.203, "c_A": 4.971}, "gap_eV": {"r²SCAN+rVV10": 2.28, "r²SCAN": 2.27, "PBEsol": 1.85, "LDA": 2.02, "HSE06": 3.11}}, "layered hexagonal (held flat)": {"r²SCAN+rVV10": {"a_A": 3.3, "c_A": 4.773, "c_over_a": 1.446, "mean_u": 0.5, "least_and_most_buckling_of_a_column_A": [0.0, 0.0], "volume_per_cation_site_A3": 22.5, "by_element": {"Ga": {"coordination": 3.6, "bond_A": 1.952, "bader_charge_e": 1.67}, "B": {"coordination": 2.7, "bond_A": 1.464, "bader_charge_e": 2.24}, "Sc": {"coordination": 4.3, "bond_A": 2.104, "bader_charge_e": 1.9}, "N": {"coordination": 2.8, "bond_A": 1.812, "bader_charge_e": -1.8}}}, "r²SCAN": {"a_A": 3.302, "c_A": 4.814}, "PBEsol": {"a_A": 3.283, "c_A": 4.796}, "LDA": {"a_A": 3.257, "c_A": 4.732}, "gap_eV": {"r²SCAN+rVV10": 2.07, "r²SCAN": 2.07, "PBEsol": 1.7, "LDA": 1.85, "HSE06": 2.86}, "last_filled_and_first_empty_levels'_shifts_from_the_wurtzite_phase_eV": {"HSE06": [-0.01, -0.26]}}, "rock salt": {"search": "PET-MAD relaxed 43 starts, of which 32 kept this phase, and r²SCAN+rVV10 refined 4.", "r²SCAN+rVV10": {"a_A": 4.311, "volume_per_cation_site_A3": 20.03, "by_element": {"Ga": {"coordination": 5.2, "bond_A": 2.086, "bader_charge_e": 1.7}, "Sc": {"coordination": 5.7, "bond_A": 2.2, "bader_charge_e": 1.93}, "B": {"coordination": 2.8, "bond_A": 1.463, "bader_charge_e": 2.24}, "N": {"coordination": 4.1, "bond_A": 1.924, "bader_charge_e": -1.82}}}, "r²SCAN": {"a_A": 4.33}, "PBEsol": {"a_A": 4.311}, "LDA": {"a_A": 4.269}, "gap_eV": {"r²SCAN+rVV10": 2.36, "r²SCAN": 2.39, "PBEsol": 1.85, "LDA": 1.87, "HSE06": 3.13}, "last_filled_and_first_empty_levels'_shifts_from_the_wurtzite_phase_eV": {"HSE06": [-0.17, -0.15]}}, "zinc blende": {"search": "PET-MAD relaxed 75 starts, of which 75 kept this phase, and r²SCAN+rVV10 refined 8.", "r²SCAN+rVV10": {"a_A": 4.499, "volume_per_cation_site_A3": 22.77, "by_element": {"Ga": {"coordination": 4.0, "bond_A": 1.953, "bader_charge_e": 1.62}, "Sc": {"coordination": 3.9, "bond_A": 2.069, "bader_charge_e": 1.88}, "B": {"coordination": 3.2, "bond_A": 1.549, "bader_charge_e": 2.23}, "N": {"coordination": 3.1, "bond_A": 1.84, "bader_charge_e": -1.76}}}, "r²SCAN": {"a_A": 4.509}, "PBEsol": {"a_A": 4.493}, "LDA": {"a_A": 4.453}, "gap_eV": {"r²SCAN+rVV10": 2.12, "r²SCAN": 2.13, "PBEsol": 1.45, "LDA": 1.62, "HSE06": 2.92}, "last_filled_and_first_empty_levels'_shifts_from_the_wurtzite_phase_eV": {"HSE06": [-0.04, -0.24]}}}, "r²SCAN+rVV10_structure_of_the_wurtzite_phase": {"cell_A": [[9.698, 0.0, 0.0], [0.0, 11.199, 0.0], [0.0, 0.0, 10.028]], "fractional_positions": {"Ga": "0.9982 0.0009 0.0028; 0.1689 0.2518 0.9878; 0.0079 0.1693 0.2551; 0.1576 0.4001 0.2413; 0.0005 0.0037 0.5078; 0.9951 0.1839 0.7481; 0.9985 0.4852 0.9700; 0.1608 0.9198 0.2559; 0.0051 0.5046 0.4974; 0.1548 0.7558 0.5033; 0.0015 0.6629 0.7389; 0.1660 0.9273 0.7542; 0.3380 0.1719 0.2668; 0.5069 0.4106 0.2508; 0.5258 0.2498 0.5014; 0.3244 0.4929 0.9948; 0.4901 0.7408 0.0010; 0.5044 0.9137 0.2570; 0.5153 0.7413 0.5100; 0.5026 0.9062 0.7501; 0.8422 0.2474 0.9957; 0.6763 0.1586 0.2521; 0.6788 0.9895 0.5079; 0.8387 0.2607 0.5026; 0.6778 0.1611 0.7521; 0.8387 0.7335 0.0104; 0.8397 0.9141 0.2636; 0.6971 0.5054 0.5074; 0.6898 0.6566 0.7585; 0.8459 0.9077 0.7469", "B": "0.1112 0.2778 0.5146; 0.1685 0.4218 0.7326; 0.9921 0.7152 0.2808; 0.8054 0.3929 0.7687; 0.6194 0.5258 0.0183; 0.8351 0.7513 0.5059", "Sc": "0.1426 0.7447 0.0051; 0.3348 0.0081 0.9969; 0.5106 0.2616 0.9922; 0.3410 0.0000 0.4893; 0.3253 0.1861 0.7134; 0.5201 0.4252 0.7409; 0.3185 0.6610 0.2552; 0.3244 0.4714 0.4904; 0.3173 0.6518 0.7340; 0.6759 0.9874 0.9936; 0.8371 0.4206 0.2253; 0.6730 0.6701 0.2508", "N": "0.9973 0.0033 0.1987; 0.1745 0.2374 0.1822; 0.0155 0.1803 0.4540; 0.1420 0.3860 0.4335; 0.9986 0.0134 0.6971; 0.1348 0.2838 0.6620; 0.0047 0.1637 0.9380; 0.1682 0.4113 0.9005; 0.0138 0.4834 0.1598; 0.1285 0.7468 0.2208; 0.9787 0.6860 0.4305; 0.1565 0.9187 0.4460; 0.0628 0.5132 0.6770; 0.1561 0.7662 0.6955; 0.9821 0.6508 0.9260; 0.1606 0.9201 0.9475; 0.3356 0.9998 0.2135; 0.5089 0.2432 0.2001; 0.3515 0.1812 0.4609; 0.5305 0.4203 0.4482; 0.3397 0.9972 0.6980; 0.5225 0.2496 0.6974; 0.3351 0.1810 0.9241; 0.5169 0.4493 0.9489; 0.3311 0.4809 0.1993; 0.4927 0.7521 0.1956; 0.3300 0.6617 0.4656; 0.5182 0.9041 0.4497; 0.3208 0.4620 0.6940; 0.5150 0.7320 0.7028; 0.3222 0.6600 0.9514; 0.4987 0.9008 0.9416; 0.6733 0.9906 0.2012; 0.8391 0.2391 0.1888; 0.6877 0.1579 0.4470; 0.8459 0.4211 0.4331; 0.6748 0.9926 0.7022; 0.8271 0.2713 0.6969; 0.6799 0.1627 0.9424; 0.8389 0.3995 0.9088; 0.6500 0.5032 0.1601; 0.8639 0.7464 0.2049; 0.6992 0.6759 0.4569; 0.8395 0.8946 0.4569; 0.7220 0.4903 0.7004; 0.8415 0.7469 0.6659; 0.6638 0.6478 0.9608; 0.8498 0.8948 0.9400"}}, "run_times": ["one phase's search with PET-MAD, and its r²SCAN+rVV10 relaxations in our DFT code, 6 runs (96 atoms): 187 to 450 s each on 8 vCPUs (AMD EPYC).", "one route's r²SCAN+rVV10 relaxations and elastic bands in our DFT code, with starts and steps from PET-MAD (96 atoms): 1,060 s on 8 vCPUs (AMD EPYC).", "r²SCAN+rVV10 single points in our DFT code, with a search for lower electronic states and Bader charges (96 atoms): 538 s on 16 vCPUs (AMD EPYC).", "the phases, bands and saddle relaxed again in r²SCAN, in our DFT code, with steps from PET-MAD (96 atoms): 781 s on 8 vCPUs (AMD EPYC).", "r²SCAN single points in our DFT code, with a search for lower electronic states (96 atoms): 340 s on 16 vCPUs (AMD EPYC).", "the phases, bands and saddle relaxed again in PBEsol, in our DFT code, with steps from PET-MAD (96 atoms): 1,123 s on 8 vCPUs (AMD EPYC).", "PBEsol single points in our DFT code, with a search for lower electronic states (96 atoms): 68 s on 16 vCPUs (AMD EPYC).", "the phases, bands and saddle relaxed again in LDA, in our DFT code, with steps from PET-MAD (96 atoms): 1,277 s on 8 vCPUs (AMD EPYC).", "LDA single points in our DFT code, with a search for lower electronic states (96 atoms): 68 s on 16 vCPUs (AMD EPYC).", "HSE06 single points in our DFT code, with a search for lower electronic states (96 atoms): 40 s on one H200."]}